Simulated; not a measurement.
{"formula": "Mg3(PO4)2", "space_group": "P2_1/c", "property": "relaxed structure and ground state", "method": {"name": "rev-vdW-DF2", "program": "VASP 6.6.1", "in_general": "The crystal is relaxed with density functional theory in VASP, a plane-wave PAW code, using rev-vdW-DF2, a nonlocal van der Waals functional, with spin. DFT starts from a learned potential's guess (PET-MAD or PET-OMat) where that lies near the starting structure, and from the starting structure too where the guess goes far. A few collinear magnetic orders are tried wherever a moment survives, and the relaxation keeps the starting symmetry unless such an order lowers it. All this is at 0 K, for perfectly ordered crystals, without zero-point energy, spin–orbit coupling or a Hubbard U. VASP gives the energies, forces and stresses, and our own optimiser moves the atoms and the cell, with the stress corrected for the finite cutoff."}, "values": {"volume_Å3_per_atom": 12.37, "density_g_per_cm3": 2.71, "formation_energy_eV_per_atom": -2.746, "band_gap_eV": 5.08, "least_direct_gap_eV": 5.12, "magnetic_order": "none"}, "structure": {"cell": {"a": 5.11, "b": 8.265, "c": 8.887, "beta": 121.05}, "sites": [["Mg", "2a", 0, 0, 0], ["Mg", "4e", 0.0114, 0.1432, 0.6079], ["P", "4e", 0.3378, 0.6951, 0.3018], ["O", "4e", 0.1836, 0.6352, 0.7402], ["O", "4e", 0.1924, 0.575, 0.1451], ["O", "4e", 0.2629, 0.6451, 0.4434], ["O", "4e", 0.3147, 0.1985, 0.123]], "relaxed_in": "rev-vdW-DF2", "starting_structure": "a measured one from the Crystallography Open Database", "before_relaxation": {"space_group": "P2_1/c", "cell": {"a": 5.071, "b": 8.282, "c": 8.832, "beta": 120.93}, "sites": [["Mg", "2a", 0, 0, 0], ["Mg", "4e", 0.0175, 0.1432, 0.6095], ["P", "4e", 0.3359, 0.6946, 0.3004], ["O", "4e", 0.1878, 0.6371, 0.7408], ["O", "4e", 0.1914, 0.5759, 0.1455], ["O", "4e", 0.2599, 0.6446, 0.4411], ["O", "4e", 0.3226, 0.1995, 0.1262]]}}, "measured": ["Measured at 296 K: a = 5.071 Å, b = 8.282 Å, c = 8.832 Å and β = 120.93° (Hong et al., Acta Crystallographica C, 2010; COD 2017953). The relaxed volume is 1.1% larger. In the measured cell, the relaxed fractional coordinates put every atom within 0.04 Å of its measured place."], "notes_on_the_results": {"notes": ["Relaxed Mg₃(PO₄)₂: space group P2_1/c, 26 atoms in the primitive cell, 12.37 Å³ per atom, 2.71 g/cm³", "Neighbours: Mg1 has 6 O (2 at 2.05, 2 at 2.15 and 2 at 2.16 Å) [MgO₆ octahedron, angles 81 to 99°]. Mg2 has 5 O at 1.97 to 2.14 Å. P has 4 O (1 at 1.54, 2 at 1.55 and 1 at 1.56 Å). O1, O2, O3 and O4 have 1 P at 1.54 to 1.56 Å and 2 Mg at 1.97 to 2.16 Å. The shortest Mg–Mg distance is 3.01 Å.", "Formation energy: −2.746 eV per atom, from hcp Mg (space group P6_3/mmc), black P (space group Cmce; measured enthalpies usually start from red P or else from white P, which lies higher) and O₂ molecules.", "Magnetism: no moments survive from a start with parallel spins.", "Band gap (rev-vdW-DF2): 5.08 eV, indirect, from a point near k = (0, 0, 0.35) to Γ. At their nearest, the two edges' k-points lie 0.29 Å⁻¹ apart. The least direct gap is 5.12 eV, at Γ. Here k is in the reciprocal axes of the conventional cell."]}, "run_times": {"this_calculation": ["VASP, rev-vdW-DF2 single point, 2 runs (26 atoms): 98 s (60 k-points) and 1.9 min (16 k-points, spin-polarised, light settings) on 32 vCPUs.", "The learned potential PET-OMat, finite-difference Hessian to precondition DFT's relaxation (26 atoms): 17 s on 4 vCPUs (AMD EPYC).", "VASP, rev-vdW-DF2 relaxation (26 atoms, 16 k-points, 3 steps): 3.5 min on 32 vCPUs (AMD EPYC).", "VASP, rev-vdW-DF2 single point with band energies (26 atoms, 36 k-points, bands at 106 k-points): 4.1 min on 32 vCPUs (Intel Xeon).", "Together these used 6.0 vCPU-hours."]}}